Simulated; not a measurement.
{"formula": "K3Cu(CN)4", "space_group": "R3c", "property": "spin–orbit splittings at the band edges", "method": {"name": "r²SCAN with spin–orbit coupling", "program": "dft", "known_error": "In our tests on 11 semiconductors with no atom heavier than tellurium, r²SCAN's split-off energies were typically 5% under the measured ones (in Carrier and Wei, arXiv:cond-mat/0403409), while its gaps are usually too narrow, and its spin splittings have had only one test against measurement (Sakano et al., arXiv:1205.3005)."}, "notes": ["The bands, and so the gap, were made self-consistent with spin–orbit coupling, with no atom moved.", "Coordinates of k are in the reciprocal axes of the conventional cell.", "The remaining notes are on the crystal's structure and ground state.", "The gap in r²SCAN is typically 20 to 30% too narrow, by our tests."], "values": {"r²SCAN_gap_without_the_coupling_eV": 4.4, "r²SCAN_gap_with_the_coupling_eV": 4.36, "valence_top_at": "Γ", "conduction_bottom_at": "Γ", "valence_spin_splitting_meV": 0, "valence_spin_splitting_coefficient_α_eV_Å": "under 0.05", "conduction_spin_splitting_meV": 0, "conduction_spin_splitting_coefficient_α_eV_Å": "under 0.05"}, "structure": {"cell": {"a": 9.64, "c": 17.042}, "sites": [["K", "18b", 0.044, 0.4275, 0], ["Cu", "6a", 0, 0, 0.0567], ["C", "6a", 0, 0, 0.1712], ["C", "18b", 0.0171, 0.1971, 0.5198], ["N", "6a", 0, 0, 0.2399], ["N", "18b", 0.0107, 0.3803, 0.1684]], "relaxed_in": "r²SCAN", "starting_structure": "a calculated one from the Materials Project"}, "ground_state": {"method": "r²SCAN", "program": "dft", "energy_above_hull_meV_per_atom": 44, "magnetic_order": "none"}, "notes_on_the_results": {"notes": ["Without the coupling, the valence edge at the zone-boundary point k = (0, 0.5, 1) has three levels within 43 meV. With it, the second pair of levels there lies 35 meV lower than the first, and the third 79 meV lower. The closest fit to one threefold level has a split-off energy of 54 meV. That doesn't count as a value, since without the coupling another level lies only 58 meV beyond them, and may be among those pairs.", "Without the coupling, the conduction edge isn't a threefold level that lies clear of the other bands, so it gets no split-off energy.", "Spins at the valence edge: the band's two branches lie within 1 meV of each other. Near Γ they have no splitting that is linear in k, or one with a coefficient under 0.05 eV Å. The fit gives about 0.012, which is too small to be resolved here.", "Spins at the conduction edge: the band's two branches lie within 1 meV of each other. Near Γ they have no splitting that is linear in k, or one with a coefficient under 0.05 eV Å. The fit gives about 0.011, which is too small to be resolved here."]}, "run_times": {"this_property": ["r²SCAN+SOC single point with band energies (24 atoms, 3×3×3 k-mesh, with a search for the band edges over many further k-points): 65 s on 16 vCPUs (AMD EPYC)."]}}